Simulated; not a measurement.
{"formula": "Zr3RuRh2Ga3", "space_group": "P-62m", "property": "plasma frequency and Fermi velocity", "method": {"name": "r²SCAN", "program": "The DFT code and BoltzTraP2 26.3.1", "known_error": "In our tests on 28 metals, its plasma frequencies missed the measured ones by 13% in the median and were mostly too high, most of all in the magnets Fe and FeSn, at 1.7 and 2.6 times the measured."}, "notes": ["BoltzTraP2 interpolated the bands from 132 irreducible k-points. The sums over the Fermi surface are at 300 K, without spin–orbit coupling. The plasma frequency is Drude's, unscreened. All electrons are taken to have one mean free path λ, which isn't calculated. Correlations that make electrons heavier are left out."], "structure": {"cell": {"a": 7.31, "c": 3.265}, "sites": [["Zr", "3f", 0.3884, 0, 0], ["Ru", "1a", 0, 0, 0], ["Rh", "2d", "1/3", "2/3", 0.5], ["Ga", "3g", 0.7229, 0, 0.5]], "relaxed_in": "r²SCAN", "starting_structure": "a calculated one from the Open Quantum Materials Database"}, "values": {"plasma_frequency_eV": 2.62, "rms_fermi_velocity_1e5_m_per_s": 2.77, "resistivity_times_mean_free_path_1e-16_ohm_m2": 22.7, "lowest_plasma_frequency_eV": 2.34, "highest_plasma_frequency_eV": 2.75, "resistivity_times_mean_free_path_along_best_axis_1e-16_ohm_m2": 21.0, "resistivity_times_mean_free_path_along_worst_axis_1e-16_ohm_m2": 27.0}, "ground_state": {"method": "r²SCAN", "program": "dft", "energy_above_hull_meV_per_atom": 13, "magnetic_order": "none"}, "notes_on_the_results": {"notes": ["The plasma frequency is 2.75 eV in the ab plane and 2.34 along c, with a root mean square of 2.62. On their own k-mesh, these sums have 0.58 states per eV and atom at the Fermi level.", "The resistivity times λ is 21.0 × 10⁻¹⁶ Ω m² in the ab plane and 27.0 along c, with a harmonic mean of 22.7."]}, "run_times": {"this_property": ["r²SCAN single point with band energies, 2 runs (9 atoms, 432 k-points): 22 s (bands at 64 k-points) and 33 s (bands at 132 k-points) on 4 vCPUs (AMD EPYC).", "r²SCAN single point with band energies (9 atoms, 432 k-points, bands at 320 k-points): 18 s on 16 vCPUs (AMD EPYC).", "BoltzTraP2, band interpolation and Boltzmann transport, 2 runs (9 atoms, 7 bands): 4 s (64 irreducible k-points) and 5 s (132 irreducible k-points) on 4 vCPUs (AMD EPYC).", "Together these used 9.1 vCPU-minutes."]}}